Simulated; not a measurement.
{"formula": "LaRuRh2Ga4", "space_group": "R-3m", "property": "orbital make-up of the electronic states", "method": {"name": "r²SCAN, with Löwdin's projections of the states", "program": "our DFT code", "known_error": "In our tests on 61 crystals, our DFT code and VASP agreed within 0.05 eV on a centre and 1 point on a share nine times in ten, but another choice of orbitals often changes a share by 10 to 60% of itself, and typically moves a centre by 0.1 eV, or by 0.3 for an early metal's d and 0.7 for a metal's p."}, "notes": ["Our DFT code projects the states on free atoms' orbitals, made orthogonal by Löwdin's method, and our own script averages over energy, so counts and shares are approximate.", "A shell's centre is the mean energy of the middle 80% of its filled states, over all its element's atoms, and its marks are the means around their 10% and 90% points. Its count includes its share of the bonds, so a formally empty shell has one too.", "Energies are from the Fermi level, and states are counted down to −12 eV, or −17 for La 5d, Ga 4s and Ga 4p. A shell may have gaps between its marks, so its centre is a mean and needn't be a level. Weight in a distant band can pull a mark far out, and the centre too.", "Densities of states are of both spins, and are converged to about 5%, except beside narrow peaks and in dips. Those at the Fermi level are averaged over about 0.1 eV, so beside a steep edge they take in its tail.", "The rest of the states lies in shells that aren't named, such as most elements' outer s, or in no orbital, as between the atoms. Most metals' empty p shells aren't projected on, so their neighbours' counts and shares take in part of that weight.", "The d shell of La is wide enough to take in part of the neighbours' states, so its weight in the filled states and at the Fermi level can be too high.", "The f shell of La is empty in the free atom, so its count is mixed in from other states, and its weight in the filled states and at the Fermi level depends much on the projection."], "structure": {"cell": {"a": 4.216, "c": 26.957}, "sites": [["La", "3a", 0, 0, 0], ["Ru", "3b", 0, 0, 0.5], ["Rh", "6c", 0, 0, 0.2332], ["Ga", "6c", 0, 0, 0.1339], ["Ga", "6c", 0, 0, 0.4066]], "relaxed_in": "r²SCAN", "starting_structure": "a calculated one from the Alexandria database"}, "values": {"filled_shells": {"La 5d": {"electrons_per_atom": 2.1, "centre_eV": -1.89, "lower_mark_eV": -6.1, "upper_mark_eV": -0.3}, "La 4f": {"electrons_per_atom": 0.1, "centre_eV": -1.51, "lower_mark_eV": -4.5, "upper_mark_eV": -0.2}, "Ru 4d": {"electrons_per_atom": 7.5, "centre_eV": -2.23, "lower_mark_eV": -5.3, "upper_mark_eV": -0.6}, "Rh 4d": {"electrons_per_atom": 8.4, "centre_eV": -2.46, "lower_mark_eV": -4.7, "upper_mark_eV": -0.9}, "Ga 4s": {"electrons_per_atom": 1.0, "centre_eV": -6.89, "lower_mark_eV": -9.2, "upper_mark_eV": -2.9}, "Ga 4p": {"electrons_per_atom": 2.0, "centre_eV": -3.38, "lower_mark_eV": -7.6, "upper_mark_eV": -0.8}}, "states_at_the_fermi_level_per_eV_per_atom": 0.37, "mean_states_per_eV_per_atom_in_ranges_from_the_fermi_level": {"−1.5 to 0 eV": 0.87, "−0.3 to 0 eV": 0.48, "0 to 0.3 eV": 0.37, "0 to 1.5 eV": 0.38}, "shares_at_the_fermi_level_percent": {"Ga 4p": 25, "Rh 4d": 25, "La 5d": 24, "Ru 4d": 18, "La 4f": 2, "Ga 4s": 1, "the rest": 5}, "states_at_the_fermi_level_per_eV_per_atom_of_its_element": {"La 5d": 0.69, "La 4f": 0.063, "Ru 4d": 0.54, "Rh 4d": 0.36, "Ga 4s": 0.011, "Ga 4p": 0.18}}, "ground_state": {"method": "r²SCAN", "program": "our DFT code", "energy_above_hull_meV_per_atom": 54, "magnetic_order": "none"}, "notes_on_the_results": {"notes": ["Within 1.5 eV of the Fermi level the density of states, per eV and atom and averaged over about 0.1 eV, is highest (1.42) at −1.40 eV. It stays above half of that from −2.88 to −0.68 eV, which reaches beyond those 1.5 eV. Within 1.5 eV of the Fermi level it is lowest (0.28) at +0.35 eV."]}, "run_times": {"this_property": ["Our DFT code, r²SCAN single point with density of states (8 atoms, 10×10×10 k-mesh, 18×18×18 k-mesh for the density of states): 31 s on 16 vCPUs (AMD EPYC)."]}}